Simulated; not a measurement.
{"formula": "TiAl3", "space_group": "I4/mmm", "property": "dilute substitutional solute", "of": {"solute": "Nb"}, "method": {"name": "r²SCAN supercell, relaxed in a fixed cell and corrected for its strain", "program": "dft", "known_error": "In pure non-magnetic metals, plain r²SCAN missed 22 measured heats of solution by 0.13 eV on average and up to 0.5, 32 changes of volume by 0.6 Å³ and up to 3.8, with transition metals' the worst, and 18 bindings with a vacancy by 0.07 eV and up to 0.2, and all three heats at saturation were 0.3 to 0.7 eV too high; no compound was checked."}, "notes": ["One atom of Nb took the place of one of Ti or Al in a supercell of 80 atoms that repeats every 8.6 Å, and the atoms were relaxed in the fixed cell. Each of seven unlike sites was calculated.", "An element's sites are numbered in the order in which the structure lists them."], "structure": {"cell": {"a": 3.853, "c": 33.607}, "sites": [["Ti", "4e", 0, 0, 0.0583], ["Ti", "4e", 0, 0, 0.3135], ["Al", "4c", 0, 0.5, 0], ["Al", "4d", 0, 0.5, 0.25], ["Al", "4e", 0, 0, 0.1873], ["Al", "4e", 0, 0, 0.4377], ["Al", "8g", 0, 0.5, 0.1236]], "relaxed_in": "r²SCAN", "starting_structure": "a calculated one from the Materials Cloud three-dimensional crystals database, as copied in the data set Massive Atomic Diversity"}, "values": {"replaces": "Ti", "site": ["Ti", "4e", 0, 0, 0.3135], "heat_of_solution_from_its_element_eV": -1.9, "chemical_potential_of_the_replaced_atom_for_that_heat_from_its_element_eV": -1.75, "heat_of_solution_at_saturation_eV": 0.03, "change_of_volume_Å3_per_solute_atom": 0.5}, "ground_state": {"method": "r²SCAN", "program": "dft", "energy_above_hull_meV_per_atom": 0, "magnetic_order": "none"}, "notes_on_the_results": {"notes": ["Its heat of solution on Ti2 is −1.90 eV, counted from bcc Nb (space group Im-3m), so dissolving it gives off heat. That is for the growth of the host that favours the solute most, with a chemical potential, counted from the element at 0 K, of −1.75 eV for Ti, in equilibrium with elemental Al. The heat would be −1.67 eV on Ti1, 0.07 eV on Al4, 0.26 eV on Al3, 0.91 eV on Al5, 1.01 eV on Al2 and 1.03 eV on Al1, in the growth that favours each. So those differences needn't be site preferences. The Nb prefers the site of Ti2 to that of Al4 by 2.31 eV where the host is grown poorest in Ti, and the site of Ti2 to that of Al4 by 0.94 eV where it is poorest in Al. At saturation the heat on Ti2 is 0.03 eV, with chemical potentials, counted from the elements at 0 K, of −0.90 eV for Nb and −0.73 eV for Ti, in equilibrium with solid NbAl₃ from the Materials Project. With little or no cost even then, it may dissolve far beyond the dilute limit, or form a compound that isn't listed.", "With the Nb on Ti2, relaxing moves the nearest atoms: 12 Al by 0.01 Å outwards. The Nb stays on the site, and as nearest neighbours has 12 Al at 2.74 to 2.89 Å. By the cell's stress and the host's bulk modulus, each atom of Nb would swell the crystal by 0.5 Å³, or 3% of a mean atom's volume. The Nb has next to no moment.", "On Ti1 the Nb would change the volume by +0.8 Å³, and has 12 Al at 2.75 to 2.93 Å. On Al4 it would change the volume by +4.7 Å³, and has 8 Al at 2.79 to 2.87 Å and 4 Ti at 2.81 Å. On Al3 it would change the volume by +3.8 Å³, and has 4 Ti at 2.80 Å and 8 Al at 2.87 Å. On Al5 it would change the volume by +5.8 Å³, and has 8 Al at 2.76 to 2.87 Å and 4 Ti at 2.84 to 2.91 Å.", "No site between the atoms was calculated. Each cell was relaxed again after the Nb had been pushed 0.3 Å off its place, so that no symmetry could hold it. That gained no more than 0.02 eV. A lower form may still have been missed. Zero-point motion and the entropy of vibrations are left out."]}, "run_times": {"this_property": ["Choice of a supercell: 3 s on 16 vCPUs (AMD EPYC).", "r²SCAN single point, 17 runs: from 40 s (16 atoms, 700 k-points) to 4.8 min (80 atoms, 140 k-points) on 16 vCPUs (AMD EPYC), summing to 42 min.", "r²SCAN relaxation in a fixed cell, 21 runs (80 atoms, 18 k-points): from 44 s (4 steps) to 98 s (5 steps) on 16 vCPUs (AMD EPYC), summing to 25 min.", "Together these used 18 vCPU-hours.", "Its runs, timed or not, include those on the perfect crystal, but not any shared ones behind its elements' energies and its competing phases."]}}